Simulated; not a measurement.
{"formula": "Cs2In2(Te4O10)(TeO3)2", "space_group": "P-1", "property": "the gap in a hybrid whose share of exact exchange follows the crystal's screening", "method": {"name": "a dielectric-dependent hybrid, starting from the crystal as relaxed in r²SCAN", "program": "dft", "run_in": "DD-r²SCANH with spin–orbit coupling", "in_general": "DD-r²SCANH is r²SCAN with a share 1/ε∞ of exact exchange at every range. Elements beyond Ni bring spin–orbit coupling, except beside some lanthanides. Zero-point motion, narrowing wide gaps by up to 1 eV, is omitted. Allowing for both, over 39 solids (Riemelmoser et al., 2026, Nat. Commun. 17, 8323) its mean error was 0.1 eV for gaps under 4.5 eV and 0.4 above. HSE06 rivals it only below 2 eV. The DFT code gives the permittivity and the levels, and our own scripts find the band edges among them.", "caveats": ["This hybrid has no fitted number, but its authors chose r²SCAN as its base by agreement with measured band gaps, and this crystal may have been among those compared."]}, "notes": ["The DFT code calculated the crystal as relaxed in r²SCAN, with no atom moved, in the dielectric-dependent hybrid DD-r²SCANH, which here is r²SCAN with 28.5% exact exchange at every range."], "values": {"band_gap_by_DD-r²SCANH_in_eV": 5.59, "excess_of_the_least_direct_gap_over_the_band_gap_by_DD-r²SCANH_in_eV": 0.07, "electronic_permittivity_by_r²SCAN": 3.51}, "structure": {"cell": {"a": 5.831, "b": 7.849, "c": 11.349, "alpha": 79.27, "beta": 89.44, "gamma": 70.03}, "sites": [["Cs", "2i", 0.1743, 0.6128, 0.3385], ["In", "1a", 0, 0, 0], ["In", "1f", 0.5, 0, 0.5], ["Te", "2i", 0.0721, 0.8276, 0.6524], ["Te", "2i", 0.2191, 0.5136, 0.9206], ["Te", "2i", 0.4856, 0.0227, 0.1655], ["O", "2i", 0.1108, 0.4708, 0.1016], ["O", "2i", 0.1683, 0.222, 0.4278], ["O", "2i", 0.1724, 0.7611, 0.9194], ["O", "2i", 0.2278, 0.5778, 0.7341], ["O", "2i", 0.2413, 0.127, 0.9025], ["O", "2i", 0.2761, 0.8928, 0.1477], ["O", "2i", 0.2884, 0.8168, 0.5296], ["O", "2i", 0.4076, 0.0775, 0.6733]], "relaxed_in": "r²SCAN", "starting_structure": "a measured one from the Crystallography Open Database"}, "notes_on_the_results": {"notes": ["That share is the inverse of the electronic permittivity, which by perturbation theory in r²SCAN is 3.51, the mean of the principal values 3.14, 3.56 and 3.84.", "Band gap in DD-r²SCANH, with spin–orbit coupling: 5.59 eV, indirect, from a point near k = (0.22, 0.54, 0.47) to a point near k = (0.5, 0.31, 0.31). The least direct gap is 5.66 eV, at a point near k = (0.43, 0.62, 0.54). Without the coupling the band gap is 5.61 eV. The change that the coupling makes was found on a coarser k-mesh. Here k is in the reciprocal axes of the conventional cell."]}, "run_times": {"this_calculation": ["r²SCAN DFPT permittivity and Born charges with their ground state (26 atoms, 24 k-points, further k-points of its own for the field's response): 42 s on 16 vCPUs (Intel Xeon).", "r²SCAN-based global hybrid single point with band energies, 2 runs (26 atoms): 2.1 min (8 k-points, bands at 7 k-points) and 7.8 min (18 k-points, bands at 9 k-points) on 16 vCPUs.", "r²SCAN+SOC single point with band energies (26 atoms, 18 k-points, with a search for the band edges over many further k-points): 69 s on 16 vCPUs (AMD EPYC).", "r²SCAN-based global hybrid+SOC single point with band energies (26 atoms, 8 k-points, bands at 5 k-points): 47 min on 32 vCPUs (AMD EPYC).", "Together these used 28 vCPU-hours."]}}